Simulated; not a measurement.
{"formula": "Fe7GaAl4", "space_group": "P-3m1", "property": "magnetocrystalline anisotropy and orbital moments", "method": {"name": "r²SCAN with spin–orbit coupling, by second variation with a local stand-in for r²SCAN's exchange–correlation kernel in the spins' response", "program": "dft", "known_error": "On 20 ferromagnetic metals in our tests, given their measured structures and orders, it had the measured easy direction for 15 and the anisotropy constant within a factor of two for 10, but another order can reverse its sign."}, "notes": ["Orbital moments are means over a site's atoms, within atomic spheres, in second variation, and positive where parallel to the atom's spin.", "The anisotropy field is 2K/M, the magnetic hardness is √(K/μ₀M²), and the bound on the energy product is for a coercivity as large as that field.", "The finest k-mesh has 1,944 points, with 91 empty bands and a smearing of 0.1 eV.", "The anisotropy is for 0 K, and includes the dipolar energy. We haven't tested the orbital moments against measurements.", "An element's sites are numbered as they come in the structure.", "The remaining notes are on the crystal's structure and ground state.", "r²SCAN puts the magnetic metals Cr, Fe and Co too low in energy beside many of their compounds, so one that has been made can seem unstable, most of all where that element is among its competing phases.", "r²SCAN can give a metal moments that are too large, or that the real one lacks, and can choose the wrong order."], "structure": {"cell": {"a": 4.132, "c": 10.187}, "sites": [["Fe", "1a", 0, 0, 0], ["Fe", "2c", 0, 0, 0.2372], ["Fe", "2d", "1/3", "2/3", 0.1833], ["Fe", "2d", "1/3", "2/3", 0.4254], ["Ga", "1b", 0, 0, 0.5], ["Al", "2d", "1/3", "2/3", 0.6696], ["Al", "2d", "1/3", "2/3", 0.9244]], "relaxed_in": "r²SCAN", "starting_structure": "a calculated one from the Alexandria database"}, "values": {"anisotropy_constant_MJ_per_m3": 0.49, "anisotropy_energy_meV_per_magnetic_atom": 0.066, "easy_axis": "c", "direction_is_clear_of_the_k_point_error": true, "anisotropy_field_T": 0.96, "magnetic_hardness_parameter": 0.61, "bound_on_the_energy_product_kJ_per_m3": 326, "spin_magnetisation_T": 1.28, "orbital_moments_μB": {"spins along c": {"Fe1": 0.07, "Fe2": 0.041, "Fe3": 0.043, "Fe4": 0.066, "Al2": 0.002}, "spins along a": {"Fe1": 0.055, "Fe2": 0.045, "Fe3": 0.047, "Fe4": 0.058, "Al2": 0.003}}}, "ground_state": {"method": "r²SCAN", "program": "dft", "energy_above_hull_meV_per_atom": 48, "magnetic_order": "ferromagnetic"}, "notes_on_the_results": {"notes": ["Spin–orbit coupling is added to the collinear state by second variation. In r²SCAN the spin moments within atomic spheres are Fe1 2.26, Fe2 2.62, Fe3 2.62, Fe4 2.45, Ga −0.07, Al1 −0.09, Al2 −0.09 μB.", "The easy axis is c. Spins at right angles to it, along a, cost 0.066 meV per magnetic atom more, so K = 0.49 MJ/m³, to within about 0.01 from the k-points and their smearing.", "In meV per magnetic atom, the energy along a less that along c is made of +0.056 from spin–orbit coupling in second variation and +0.010 from the dipolar fields of every atom's moment (without a sample's shape). Half the change in each element's spin–orbit energy is Fe +0.052, Ga +0.003, Al +0.000. That splits what two elements cause together equally between them, and would add up to the first part if second order were exact."]}, "run_times": {"this_property": ["r²SCAN single point with force-theorem magnetic anisotropy, 2 runs (12 atoms, 243 k-points, spin-polarised): 22 s and 67 s (1,944-point k-mesh for the non-self-consistent bands) on 16 vCPUs (AMD EPYC).", "pymatgen, Ewald sums of magnetic dipoles: 1 s on 4 vCPUs (AMD EPYC).", "Together these used 24 vCPU-minutes."]}}